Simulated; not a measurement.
{"title": "Cl₂ breaking the last Si–Ge back bond of (*Ge)SiCl₃, on Si(100)-(2×1), with one Cl on each dimer atom (after 2 Cl₂)", "sort": "cleavage of the last back bond", "process": "chemical etching, by neutral molecules or atoms in a vacuum, with no ions, light or solvent", "equation": "(*Ge)SiCl₃ + Cl₂(g) → *GeCl + SiCl₄(g)", "notation": "A star marks an atom that is bound to the rest of the solid, a dot a dangling bond, and (g) one molecule or atom in the gas.", "surface": "Si(100)-(2×1), with one Cl on each dimer atom. Ge took the place of three of the Si atoms that bind the reacting atom to the solid. The surface had already been through (*Ge)₂(*GeCl)SiCl + Cl₂(g) → (*Ge)₂SiCl₂ + *GeCl₂. Then came (*Ge)₂SiCl₂ + Cl₂(g) → (*Ge)SiCl₃ + *GeCl. Each earlier step gave the lowest such product that a search found, whatever its barrier.", "molecules": ["Cl₂, chlorine"], "series": [{"series": "A molecule breaks one of a surface atom's bonds (the proton's relay: none; the surface: Si(100)-(2×1), with one Cl on each dimer atom; the site: 1; the bond: to *Ge (a back bond); the atom's end groups: Cl₃; the atom's bonds to the solid: 1; the earlier steps: 2 × Cl₂; the atom's replaced neighbours: 3 Ge)", "what_changes": "the etchant", "here": "Cl₂"}, {"series": "A molecule breaks one of a surface atom's bonds (the etchant: Cl₂; the proton's relay: none; the surface: Si(100)-(2×1), with one Cl on each dimer atom; the site: 1; the atom's end groups: Cl₃; the atom's bonds to the solid: 1; the earlier steps: 2 × Cl₂; the kind of bond: one to the solid)", "what_changes": "the atom's replaced neighbours", "here": "3 Ge, bond to *Ge (a back bond)"}, {"series": "A molecule breaks one of a surface atom's bonds (the etchant: Cl₂; the proton's relay: none; the surface: Si(100)-(2×1), with one Cl on each dimer atom; the site: 1; the atom's end groups at first: Cl; the atom's replaced neighbours: 3 Ge; the kind of bond: one to the solid; the earlier steps' gas: Cl₂)", "what_changes": "the number of earlier steps on that atom, and where an atom has unlike bonds the one that breaks", "here": "2, (*Ge)SiCl₃, bond to *Ge (a back bond)"}, {"series": "A molecule breaks one of a surface atom's bonds (the etchant: X₂; the proton's relay: none; the surface: Si(100)-(2×1), with one X on each dimer atom; the site: 1; the bond: to *Ge (a back bond); the atom's end groups: X₃; the atom's bonds to the solid: 1; the earlier steps: 2 × X₂; the atom's replaced neighbours: 3 Ge)", "what_changes": "the halogen X", "here": "Cl"}], "method": {"slab": "The slab was cut from the bulk crystal, with 7 atomic layers and an H-capped back. The lowest 2 layers and their H are held. For this record DFT relaxed all but the 32 held atoms of the slab's 84 (Ge₃Si₅₃H₁₆Cl₁₂), in a periodic cell of 10.87 by 10.87 Å at 90° (1.18 nm²) that is 25 Å high.", "dft": "Plane-wave PAW DFT, with a cutoff of 510 eV (around which the plane waves fade out), a 2×2 mesh of k-points shifted from Γ by 0.5 and 0.5 of a step, Gaussian smearing of 0.01 eV and a dipole correction. Each gas is one molecule in a box, at the same cutoff. Structures were converged on r²SCAN+rVV10's own forces, to 0.03 eV/Å unless a doubt says otherwise, by our optimiser, in which a learned potential only chooses the next point. Each energy is then a single point with a search for lower electronic states, magnetic ones included. The values in HSE06-D3(BJ), rev-vdW-DF2, RPBE and ωB97M-V are such single points on r²SCAN+rVV10's structures, and not those methods' own minima or saddles. RPBE has no dispersion term, so can put a state that dispersion binds, as it does a large adsorbed molecule, far too high. The values on a finer k-mesh are single points on the same structures.", "search": "Paths were searched with the potential PET-MAD (PET-MAD-S 1.6, learned from r²SCAN without spin), with D3(BJ) added. From 1 choice of reacting atoms it relaxed 80 poses with the bonds half made, tried to climb from 16 of them to saddles, and drove the bonds from 26 other starts, and found 0 paths. A path, or another reaction altogether, may exist. Beside those counts, a second search from 38 new starts, with another learned potential, offered DFT no further path. Paths that begin after some other reaction were refused. That was so for 4 of the first search's tries, so another reaction may come first. The lowest product was also sought by a second search, from new starts. A further try sought open lines along which to lead the etchant to the bond, but none looked promising in PET-MAD, so DFT followed none.", "zero_point_terms": "They are harmonic, from the vibrations of 13 atoms at and around the reacting bonds, with all the others held.", "warnings": "The optimiser's points go through the program's interface for dynamics, which can warn of a trajectory's energy whenever the search jumps to an unrelated structure. A real change of electronic state at a given structure shows against its single point, and is then listed as a doubt."}, "known_errors": ["Where 17 saddles from the same search were set against experiments, mostly for small molecules on silicon and metals, r²SCAN+rVV10's energy from the gas was off by 0.38 eV on average (70% of their mean size), and too low in 16. Against seven measured activation energies of eliminations from silanes, halodisilanes and germanes in the gas, r²SCAN+rVV10 with zero-point terms was off by 0.18 eV on average (8%), and missed our mark on the changes between like reactions (0.28 eV off, or about 100% of their mean size). On those molecules ωB97M-V (7%) and CCSD(T) (5%) met our marks. The highest step of one atom's removal didn't predict the measured activation energies of eight whole etches of Si and SiO₂, and missed our mark. Three of those, all by halogens or their atoms, had a stage for which no path to a stable product was found, and the other five were off by 0.8 eV on average (about 80%).", "In a random 44 steps with a whole barrier, a harder search from another seed moved that by a mean 0.04 eV (3%), and lowered no highest saddle by over 0.05 eV, but in two it found only a barrier 0.3 or 0.5 eV (5 or 48%) higher. Of eight with a partial or stray path, it lowered one by 1.05 eV (75% of those barriers' mean). Of 11 with no barrier, it gave a saddle in one. ", "Energies are electronic ones, extrapolated to no smearing, with no zero-point, thermal or entropy terms and no spin–orbit coupling. They hold for this slab and coverage, and the slab's size wasn't varied for this case.", "A surface that earlier steps prepared may not be in its lowest form. ", "The earlier steps leave the group in a pit, where its neighbours' new atoms can press on it, and its leaving relieves that strain. "], "doubts": ["In this step both of the molecule's halves form new bonds. A step in which one atom is taken and the rest escapes as a radical wasn't searched, and may be easier.", "Some of these results are doubtful; see the notes after them."], "reacting_bonds": {"mechanism_searched": "The reacting Si atom gains Cl, and the Ge atom from which it parts gains Cl.", "where_the_product's_search_began": "directly", "bonds_to_form": ["Si49–Cl85", "Ge41–Cl86"], "bonds_to_break": ["Cl85–Cl86", "Si49–Ge41"]}, "outcome": "No path for this step was found, so the barrier is unknown. The search ended thus: “The search with the potential found no path.” The product is the lowest that a separate search with the potential found, relaxed by DFT.", "values": [{"quantity": "barrier", "definition": "No path was found.", "eV": null}, {"quantity": "reaction energy", "definition": "The energy of the products apart less that of the reactants apart. It's negative where the step releases energy.", "eV": {"r²SCAN+rVV10": -4.04, "HSE06-D3(BJ)": -3.75, "rev-vdW-DF2": -3.66, "RPBE": -4.79, "ωB97M-V": -3.85, "r²SCAN+rVV10 on a finer k-mesh": -4.04}, "agreement": "The slab's 4 methods with dispersion agree on the sign, and span 0.38 eV, or 9% of r²SCAN+rVV10's value. RPBE, without dispersion, has the same sign as r²SCAN+rVV10.", "zero_point_term_to_add_eV": {"r²SCAN+rVV10": 0.02}}], "states": {"about": "All of these are r²SCAN+rVV10's, unless a key names another method. An atom's number is its place in the cell, and a bonded neighbour is any atom within about 1.3 times the sum of the covalent radii, which at a saddle can be a mere contact. Bader's charges are left out where their basins were doubtful, and on a slab with covalent bonds between like atoms, where their signs can mislead. Löwdin's are on another scale, and are too positive by the electrons that their orbitals miss, as their mean shows. A slab's gap and edges are those of the whole thin slab at its k-points, surface states and underside included, so they aren't the material's own. Those points omit Γ, so they can overstate even the slab's gap, and serve only to compare states. Where a molecule has no bound empty level, its LUMO is a state of its box. The dipole is the whole cell's, and is positive where its positive end is on top.", "in_order": [{"state": "the surface before the step", "is": "a minimum", "lengths_Å": {"Si49–Ge41": 2.54}, "bonded_neighbours_Å": {"Ge41": "Si50 2.42, Si37 2.45, Si34 2.48, Si49 2.54", "Si49": "Cl73 2.08, Cl83 2.08, Cl81 2.09, Cl82 2.64, Cl84 2.67, Ge41 2.54"}, "loewdin_charges_e": {"Ge41": -0.09, "Si49": 0.88, "mean of all atoms": 0.04}, "gap_eV": {"r²SCAN+rVV10": 1.59, "HSE06-D3(BJ)": 2.04}, "band_edges_from_the_vacuum_eV": {"r²SCAN+rVV10": {"highest_filled": -6.45, "lowest_empty": -4.86}, "HSE06-D3(BJ)": {"highest_filled": -6.77, "lowest_empty": -4.73}}, "dipole_e_Å": -0.83}, {"state": "the arriving gas", "is": "a molecule of Cl₂", "lengths_Å": {"Cl85–Cl86": 1.99}, "bonded_neighbours_Å": {"Cl85": "Cl86 1.99", "Cl86": "Cl85 1.99"}, "loewdin_charges_e": {"Cl85": 0.05, "Cl86": 0.05, "mean of all atoms": 0.05}, "homo_lumo_gap_eV": {"r²SCAN+rVV10": 3.47, "HSE06-D3(BJ)": 4.75}}, {"state": "the surface after the step", "is": "a minimum", "lengths_Å": {"Ge41–Cl86": 2.24}, "bonded_neighbours_Å": {"Ge41": "Cl86 2.24, Si50 2.39, Si34 2.39, Si37 2.48", "Cl86": "Ge41 2.24"}, "loewdin_charges_e": {"Ge41": 0.23, "Cl86": -0.24, "mean of all atoms": 0.04}, "gap_eV": {"r²SCAN+rVV10": 1.54, "HSE06-D3(BJ)": 2.0}, "band_edges_from_the_vacuum_eV": {"r²SCAN+rVV10": {"highest_filled": -6.35, "lowest_empty": -4.81}, "HSE06-D3(BJ)": {"highest_filled": -6.68, "lowest_empty": -4.68}}, "dipole_e_Å": -0.79}, {"state": "the leaving gas", "is": "a molecule of SiCl₄", "lengths_Å": {"Si49–Cl85": 2.02}, "bonded_neighbours_Å": {"Si49": "Cl73 2.02, Cl85 2.02, Cl83 2.02, Cl81 2.02", "Cl85": "Si49 2.02"}, "loewdin_charges_e": {"Si49": 1.19, "Cl85": -0.2, "mean of all atoms": 0.08}, "homo_lumo_gap_eV": {"r²SCAN+rVV10": 7.08, "HSE06-D3(BJ)": 7.89}}]}, "structures": {"about": "Positions in Å of the reacting groups and the atoms that hold them, with the vacuum along +z. The minima and saddles are r²SCAN+rVV10's. The slab is periodic in its plane, so two bonded atoms may be printed a cell apart.", "the surface before the step": "Si34 2.77 8.09 12.61; Si37 5.40 5.47 12.41; Ge41 4.21 6.75 14.13; Si49 3.46 6.12 16.47; Si50 6.21 7.76 15.05; Cl73 3.06 8.15 16.72; Cl81 5.32 5.68 17.31; Cl82 3.48 3.55 15.86; Cl83 2.26 5.42 18.02; Cl84 1.23 5.67 15.07", "the surface after the step": "Si34 2.76 8.27 12.37; Si37 5.31 5.40 12.42; Ge41 4.23 7.11 13.86; Si50 6.20 7.74 15.05; Cl82 4.94 3.92 16.93; Cl84 2.69 4.53 15.00; Cl86 2.91 7.44 15.64"}, "notes_on_the_results": {"doubts": ["The layer is crowded, with a Cl of the reacting atom 3.10 Å from another atom's, and the energies include that strain or its relief."]}, "run_times": ["r²SCAN+rVV10 relaxation, with the learned potential PET-MAD choosing the steps, 14 runs (80 to 86 atoms): 29 to 335 s each on 16 vCPUs (AMD EPYC, Intel Xeon, Intel Xeon Platinum 8488C).", "r²SCAN+rVV10 single point, with a search for lower electronic states, 23 runs (80 to 86 atoms): 59 to 919 s each on 16 vCPUs (AMD EPYC, Intel Xeon).", "search for the lowest product with the learned potential PET-MAD and D3(BJ), 3 runs (82 to 86 atoms): 140 to 363 s each on 16 vCPUs (AMD EPYC).", "r²SCAN+rVV10 relaxation of a molecule in the DFT code, with the learned potential PET-MAD choosing the steps, 3 runs (2 to 5 atoms): 10 to 43 s each on 8 vCPUs (AMD EPYC, Intel Xeon).", "r²SCAN+rVV10 single point of a molecule in the DFT code, with a search for lower electronic states, 5 runs (2 to 5 atoms): 13 to 28 s each on 8 vCPUs (AMD EPYC).", "relaxations with the learned potential PET-MAD and D3(BJ) (84 atoms): 291 s on 8 vCPUs (AMD EPYC).", "search for the step's paths with the learned potential PET-MAD and D3(BJ), 2 runs (86 atoms): 2,904 to 5,291 s each on 16 vCPUs (AMD EPYC).", "starts for a second search with the learned potential PET-MAD and D3(BJ), 2 runs (86 atoms): 257 to 401 s each on 8 vCPUs (AMD EPYC, Intel Xeon).", "searches for saddles and their ends with a learned potential, and not DFT, 2 runs (86 atoms): 62 to 188 s each on one shared H100.", "first guesses at the step's saddles with the learned potential PET-MAD and D3(BJ) (86 atoms): 304 s on 16 vCPUs (AMD EPYC).", "relaxations with a learned potential, and not DFT (81 atoms): 20 s on one shared H100.", "checks of the proposed structures with the learned potential PET-MAD and D3(BJ) (86 atoms): 35 s on 8 vCPUs (AMD EPYC).", "rev-vdW-DF2 single point of a molecule in the DFT code, with a search for lower electronic states, 2 runs (2 to 5 atoms): 9 to 12 s each on 8 vCPUs (AMD EPYC).", "RPBE single point of a molecule in the DFT code, with a search for lower electronic states, 2 runs (2 to 5 atoms): 5 to 7 s each on 8 vCPUs (AMD EPYC).", "HSE06-D3(BJ) single point of a molecule in the DFT code, with a search for lower electronic states, 2 runs (2 to 5 atoms): 9 to 13 s each on 8 vCPUs (AMD EPYC).", "ωB97M-V single point of a molecule in the DFT code, with a search for lower electronic states, 2 runs (2 to 5 atoms): 19 to 57 s each on 8 vCPUs (AMD EPYC).", "rev-vdW-DF2 single point, with a search for lower electronic states, 3 runs (81 to 84 atoms): 39 to 73 s each on 16 vCPUs (AMD EPYC, Intel Xeon).", "RPBE single point, with a search for lower electronic states, 3 runs (81 to 84 atoms): 48 to 56 s each on 16 vCPUs (AMD EPYC, Intel Xeon).", "HSE06-D3(BJ) single point, with a search for lower electronic states, 3 runs (81 to 84 atoms): 14 to 19 s each on one H200.", "ωB97M-V single point, with a search for lower electronic states (84 atoms): 31 s on one H200.", "ωB97M-V single point, with a search for lower electronic states (81 atoms): 33 s on one H100.", "r²SCAN+rVV10 force constants by finite differences in the DFT code, 6 runs (81 to 86 atoms): 554 to 3,022 s each on 16 vCPUs (AMD EPYC 9755, Intel Xeon 6975P-C).", "r²SCAN+rVV10 force constants by finite differences in the DFT code, 2 runs (2 to 5 atoms): 23 to 55 s each on 8 vCPUs (AMD EPYC).", "r²SCAN+rVV10 search for saddles and their ends in the DFT code, with the learned potential PET-MAD choosing the steps, 2 runs (86 atoms): 2,413 to 14,888 s each on 16 vCPUs (AMD EPYC, Intel Xeon).", "rev-vdW-DF2 single points on 3 structures in the DFT code, with a search for lower electronic states (86 atoms): 386 s on 16 vCPUs (Intel Xeon).", "RPBE single points on 3 structures in the DFT code, with a search for lower electronic states (86 atoms): 216 s on 16 vCPUs (AMD EPYC).", "HSE06-D3(BJ) single points on 3 structures in the DFT code, with a search for lower electronic states (86 atoms): 1,350 s on 16 vCPUs (AMD EPYC).", "r²SCAN+rVV10 single points on 3 structures in the DFT code, with a search for lower electronic states (86 atoms): 869 s on 32 vCPUs (AMD EPYC 9755).", "search for open lines to the bond with the learned potential PET-MAD and D3(BJ) (86 atoms): 434 s on 16 vCPUs (AMD EPYC)."]}